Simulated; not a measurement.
{"formula": "BaPt2SnBi", "space_group": "P2_1/m", "property": "optical response and colour of a metal", "method": {"name": "r²SCAN+rVV10", "program": "dft", "known_error": "In our tests on 21 metals, its reflectance near 633 nm missed the measured one by 4 percentage points in the median, but by 19 to 28 in copper, TiN and AuAl₂, and in an earlier test by 38 in VN."}, "notes": ["The spectrum is that of independent particles, without local fields or spin–orbit coupling. The free electrons' damping isn't calculated, but taken as 0.1 eV. The transitions between bands are smeared by 0.1 eV, and their lifetimes, which would smooth peaks and dips, are left out.", "A reflectance is a flat surface's at normal incidence, and the colour is that of its mirror reflection in daylight. They and ε are means over polarisations. The film is free-standing and has that mean ε, and the sunlight is AM1.5G. The sphere is far smaller than the wavelength, and a value for a range is a mean over photon energy.", "The lowest plasmon is taken as the first energy at which ε₁ rises through zero with an ε₂ under 2, or under 5 if that zero is sharp. The strongest peak of energy loss can lie far higher. Over 8 eV ε₁ often grazes zero, so the plasmon can be many eV wide, and another zero could have counted. Its energy hasn't been tested against measurement."], "structure": {"cell": {"a": 4.844, "b": 4.77, "c": 10.774, "beta": 91.86}, "sites": [["Ba", "2e", 0.235, 0.25, 0.2476], ["Pt", "2e", 0.2591, 0.25, 0.6145], ["Pt", "2e", 0.821, 0.25, 0.0047], ["Sn", "2e", 0.7514, 0.25, 0.5005], ["Bi", "2e", 0.3035, 0.25, 0.8761]], "relaxed_in": "r²SCAN+rVV10", "starting_structure": "a calculated one from the Open Quantum Materials Database"}, "values": {"unscreened_plasma_energy_of_free_electrons_eV": 4.28, "least_unscreened_plasma_energy_over_polarisations_eV": 3.44, "polarisation_of_plasmon_and_onset": "in the direction in which the crystal conducts best", "lowest_plasmon_eV": 11.61, "interband_onset_eV": null, "reflectance_percent": {"450 nm": 38, "550 nm": 48, "633 nm": 57, "650 nm": 58}, "permittivity_at_633_nm": {"ε1": -5.3, "ε2": 13}, "interband_ε2": {"0.5 eV": 39, "0.75 eV": 31, "1 eV": 25, "1.25 eV": 21, "1.5 eV": 21, "2 eV": 12, "3 eV": 8.7, "5 eV": 7.9}, "plasmonic_quality_−ε1/ε2_at_633_nm": 0.39, "colour_CIELAB": {"L*": 75, "a*": 4, "b*": 11, "C*": 12}, "sunlight_absorbed_by_an_opaque_piece_percent": 44, "daylight_through_a_10_nm_film_percent": 38, "width_of_hyperbolic_range_eV": 0.0, "absorption_of_a_small_sphere_in_water_um2_per_um3": {"400 to 700 nm": 23, "700 to 1350 nm": 6.4}, "mean_interband_ε2_from_800_to_2500_nm": 26}, "ground_state": {"method": "r²SCAN+rVV10", "program": "dft", "energy_above_hull_meV_per_atom": 11, "magnetic_order": "none"}, "notes_on_the_results": {"notes": ["The free electrons' plasma energy is 4.28 eV (4.7 along b, 4.6 along a and 3.4 along c). The plasmon is given for light polarised in the direction in which the crystal conducts best. That polarisation's ε₁ first rises through zero at 2.77 eV, but with an ε₂ of 8.5 that is too damped to count as a plasmon. The lowest zero that is sharp, or has little loss, is the plasmon at 11.61 eV.", "For light polarised in the direction in which the crystal conducts best, the ε₂ of the transitions between bands is already over 1 at 0.3 eV, the lowest energy that is looked at, so no onset is given. A clear window, in which it stays under 1 just above the plasmon, is looked for only where the plasmon lies under 5 eV.", "At 633 nm, depending on the polarisation, the reflectance runs from 54 to 61%, a contrast of 7 points.", "The absorption of a small sphere of it in water has no strong, clear peak between 0.5 and 5 eV, but rises to 49 μm² per μm³ by 5 eV. The sphere's plasmon needs ε₁ near −3.5 and a small ε₂.", "From 2.36 eV to 3.58 eV, ε₁ is negative for one polarisation and positive for another, and that is the widest of several such stretches. But to count as hyperbolic it has to be larger in size than ε₂ in both, and no such range is 0.05 eV wide. Within that stretch it comes nearest at 2.53 eV, where ε is −2.3 + 11i at 28° from a and 1.5 + 6.9i at 26° from c.", "The remaining notes are on the crystal's structure and ground state.", "The crystal lies 11 meV per atom above another structure of this formula, one from OQMD in space group P2_1/m too but with its atoms arranged differently."]}, "run_times": {"this_property": ["r²SCAN+rVV10 single point with independent-particle optics (10 atoms, 252 k-points, 126-point k-mesh for the optics, 178 bands, k·p interpolation between the k-points): 46 s on 16 vCPUs (AMD EPYC)."]}}